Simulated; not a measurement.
{"material": "P4₂/nmc HfO₂(001), distorted by relaxation, on P6₃/mmc Ru(10-11)", "what": "A dielectric film's permittivity, and the inverse capacitance of its ideal interface, calculated in r²SCAN+rVV10", "check_against_measurements": "The interface capacitance from this method failed its check against measurements, so it is only an ideal, abrupt interface's and shouldn't be taken for a real device's. On six measured capacitors it did worse than guessing, being about 60 m²/F too low for two of amorphous Al₂O₃, for which sapphire stood in, and from 7 too low to 9 too high for the others. The permittivities were far better than guessing, but also missed the bars that were set beforehand: the static one through a few crystals with soft modes, and the electronic one narrowly.", "cell": {"method": "Both lattices are from r²SCAN+rVV10 in VASP, and the electrode is strained to fit the film. This is the pair's smallest fit, whose faces needn't be those that would grow. The learned potential PET-MAD, with D3's dispersion, relaxed 32 placings and chose the endings and how the two lie. r²SCAN+rVV10 in our DFT code then relaxed the stack to 0.01 eV/Å, within any symmetry that it nearly had, and with the electrode's last 3 Å held where that potential left it. The DFT runs have no spin. It wasn't searched for unstable modes, and nothing tests whether the two would react.", "film": {"bulk_lattice_lengths_A": [3.564, 3.564, 5.152], "atoms": 81, "thickness_between_outer_atoms_A": 22.8, "plane_at_the_interface_before_relaxing": "3 O"}, "electrode": {"bulk_lattice_lengths_A": [2.699, 2.699, 4.267], "atoms": 30, "thickness_between_outer_atoms_A": 8.6, "plane_at_the_interface_before_relaxing": "6 Ru", "strain_in_the_plane": "+1.1% and −4.3%"}, "shortest_distance_across": "2.04 Å, from the electrode's Ru to the film's O"}, "warnings": ["Some of these results are doubtful; see the notes after them."], "definitions": "The permittivity is along the film's normal. For a film of thickness t, 1/C per area is t/(ε ε₀) plus this one interface's inverse capacitance, and a capacitor's other interface adds its own. t counts from where the film would begin if all its atoms had the density of its middle, and each Å by which that plane is moved into the film adds 11.29/ε m²/F. A negative value only means that the film acts thinner than t. The added oxide thickness is the same quantity in Å of SiO₂. The electrode's imperfect screening is included. A small part of that, the Fermi level's rise within its bands, was worked out from its levels outside the program. Here t counts from 1.34 Å above the electrode's highest atom. Our DFT code's own output counts t from the input's dielectric_boundary, midway between the two sides, and lacks that small part, so it prints another value.", "with_relaxed_ions": {"method": "r²SCAN+rVV10, on 6×4 k-points with 0.15 eV of Gaussian smearing. A charged sheet over the film draws in 3×10¹² electrons per cm², and the values come from a straight line through the potential's change in the film. The ions relax in its field, at 0 K, with the film free along its normal and in shear but clamped in its plane. Constant forces cancel those that the first relaxation left.", "program": "Our DFT code (PAW, 500 eV)", "known_error": "The permittivity was a median of 4% from measurements at room temperature, on 39 crystals, but four of the five measured above 30 came out 18 to 110% too high. The inverse capacitance failed its check, and in trials on about 40 stacks a thicker film, a tighter relaxation or an electrode's finer k-mesh moved it by up to 0.8 m²/F, but for one that then fell into another structure.", "warnings": ["Some of these results are doubtful; see the notes after them."], "errors_from_the_lines_bend_and_any_leak_alone": {"permittivity": 0.3, "inverse_capacitance_m2_per_F": 0.2}, "static_permittivity": 16.2, "inverse_interface_capacitance_m2_per_F": -0.6, "added_oxide_thickness_A": -0.2, "notes_on_the_results": {"warnings": ["The gate stack's results may be inaccurate because the permittivity varies by 1.8% near the middle of the film. Use a thicker film of one material."]}}, "with_frozen_ions": {"method": "r²SCAN+rVV10, on 6×4 k-points with 0.15 eV of Gaussian smearing. A charged sheet over the film draws in 3×10¹² electrons per cm², and the values come from a straight line through the potential's change in the film. The ions are frozen.", "program": "Our DFT code (PAW, 500 eV)", "known_error": "The permittivity was 5% too high on average, against 36 measured crystals. This inverse capacitance wasn't compared with measurements. A k-mesh twice as fine moved it by up to 0.3 m²/F on ten electrodes. VASP repeated it within 0.5 on five of the six stacks that had a value in both codes.", "errors_from_the_lines_bend_and_any_leak_alone": {"permittivity": 0.01, "inverse_capacitance_m2_per_F": 0.1}, "electronic_permittivity": 4.44, "inverse_interface_capacitance_m2_per_F": -0.4, "added_oxide_thickness_A": -0.1}, "bulk_crystal": {"method": "The dielectric response of the film's bulk crystal in r²SCAN+rVV10, along the film's normal, at 0 K and in a fixed cell", "program": "our DFT code", "known_error": "Against measurements, the electronic value was 5% too high on average (41 crystals). The static one was a median of 5% off (43), but up to 60% too high where a mode is soft, and over three times too high in rutile.", "warnings": ["Some of these results are doubtful; see the notes after them."], "pressure_at_this_lattice_GPa": 1.3, "static_permittivity": 16.9, "electronic_permittivity": 4.48, "notes_on_the_results": {"warnings": ["The static dielectric tensor may be off by 0.2% because a polar mode is soft. Rerun with .accuracy('high') and without any SCF tolerance, then compare the two tensors."]}}, "structure": {"about": "As relaxed above. The first 81 atoms are the film's.", "cell_in_the_plane_A": [[3.564, 3.564], [-7.128, 3.564]], "symbols": "O Hf O O Hf O O Hf O O Hf O O Hf O O Hf O O Hf O O Hf O O Hf O O Hf O O Hf O O Hf O O Hf O O Hf O O Hf O O Hf O O Hf O O Hf O O Hf O O Hf O O Hf O O Hf O O Hf O O Hf O O Hf O O Hf O O Hf O Ru Ru Ru Ru Ru Ru Ru Ru Ru Ru Ru Ru Ru Ru Ru Ru Ru Ru Ru Ru Ru Ru Ru Ru Ru Ru Ru Ru Ru Ru", "positions_A": "-1.76 3.74 38.97; -1.76 5.52 38.03; -3.54 5.53 37.10; -1.76 3.77 36.37; -3.54 3.84 35.40; -3.54 5.61 34.41; -1.76 3.83 33.79; -1.77 5.62 32.79; -3.55 5.62 31.78; -1.77 3.84 31.21; -3.55 3.85 30.20; -3.56 5.62 29.17; -1.76 3.85 28.62; -1.77 5.63 27.58; -3.57 5.65 26.57; -1.76 3.90 26.01; -3.55 3.83 25.01; -3.53 5.65 23.97; -1.87 3.80 23.37; -1.78 5.66 22.48; -3.47 5.37 21.36; -1.84 3.38 20.65; -3.57 3.81 19.70; -3.58 5.66 18.78; -2.19 3.68 17.97; -1.83 5.56 17.26; -3.59 5.34 16.14; -5.32 3.74 38.97; 1.81 1.96 38.03; 0.02 1.96 37.10; -5.32 3.77 36.37; 3.59 3.84 35.40; 0.02 2.05 34.41; -5.32 3.84 33.79; 1.80 2.05 32.79; 0.02 2.06 31.78; -5.33 3.84 31.21; 0.02 0.27 30.19; 0.02 2.06 29.17; -5.34 3.84 28.63; 1.78 2.06 27.60; 0.00 2.07 26.57; -5.35 3.87 26.03; -0.01 0.28 25.03; -0.13 2.02 23.98; -5.33 3.88 23.45; 1.90 2.03 22.36; 0.09 1.99 21.39; -5.33 3.71 20.81; 0.07 0.37 19.72; 0.09 2.15 18.75; -5.37 3.88 18.10; 1.86 2.15 17.22; 0.17 2.16 16.22; 1.81 3.74 38.97; -1.76 1.96 38.03; 0.02 5.53 37.10; 1.81 3.77 36.37; 0.02 3.84 35.40; 0.02 5.61 34.41; 1.80 3.84 33.79; -1.77 2.05 32.79; 0.01 5.62 31.78; 1.80 3.84 31.21; 0.02 3.84 30.20; 0.03 5.63 29.18; 1.80 3.84 28.62; -1.78 2.06 27.61; 0.02 5.71 26.60; 1.76 3.85 26.04; 0.01 3.80 24.98; -0.08 5.61 24.04; 1.73 3.77 23.43; -1.74 2.01 22.39; -0.05 5.24 21.54; 1.92 3.74 20.82; 0.05 3.81 19.94; -0.45 5.48 18.99; 1.88 3.96 18.17; -1.68 2.03 16.99; -0.05 5.20 16.47; -0.45 2.93 6.00; -2.68 1.58 6.27; 1.27 3.26 7.99; -0.99 1.92 8.29; 0.64 4.82 10.06; 0.76 2.28 10.39; -1.16 1.62 12.11; 0.12 3.85 12.47; 0.51 1.98 14.21; 1.85 4.19 14.39; -5.20 5.30 6.00; -0.31 0.39 6.27; -3.48 5.64 7.99; -5.74 4.30 8.29; 3.02 3.64 10.06; -4.00 4.68 10.38; -5.92 4.01 12.15; 2.48 2.64 12.46; -4.22 4.34 14.21; -2.92 6.57 14.57; -2.82 4.12 6.00; -5.06 2.77 6.27; -1.10 4.45 7.99; -3.36 3.11 8.29; -1.73 6.01 10.08; -1.62 3.48 10.39; -3.57 2.83 12.16; -2.26 5.07 12.49; -1.84 3.16 14.12; -0.51 5.33 14.49"}, "notes_on_the_results": {"warnings": ["In the film's middle, bonds have changed by 0.04 Å rms and the spacing by +0.8%. So it is no longer quite the named crystal."]}, "run_times": ["structure search with the learned potential PET-MAD and D3 (111 atoms): 196 s on 16 vCPUs (Intel Xeon).", "r²SCAN+rVV10 relaxation of the stack in our DFT code (111 atoms): 2,031 s on 16 vCPUs (AMD EPYC).", "r²SCAN+rVV10 gating of the stack with frozen ions in our DFT code (111 atoms): 599 s on 32 vCPUs (AMD EPYC).", "r²SCAN+rVV10 gating of the stack with relaxed ions in our DFT code (111 atoms): 7,219 s on 60 vCPUs (Intel Xeon).", "r²SCAN+rVV10 dielectric response of the bulk crystal in our DFT code (6 atoms): 34 s on 16 vCPUs (AMD EPYC)."]}